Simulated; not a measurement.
{"formula": "ScPdSb", "space_group": "F-43m", "property": "refractive index and optical absorption", "method": {"name": "r²SCAN by independent particles, moved to HSE06's gap, without excitons, local fields, phonons or spin–orbit coupling", "program": "dft", "known_error": "In our tests on 54 crystals with direct gaps over 1.2 eV, it missed the refractive index measured below the gap by 3% on average, while Abbe numbers were about a quarter too high, and absorption near the edge was often only half the measured."}, "notes": ["The onsets share the error of HSE06's gap. In our tests on nine compounds of Pd, Pt or Ir without moments, none an oxide, fluoride or chloride, HSE06 missed the measured gap by 0.3 eV on average, either way.", "Coordinates of k are in the reciprocal axes of the conventional cell."], "caution": "Some of these results are doubtful; see the notes after them.", "values": {"refractive_index_at_long_wavelengths": 3.94, "electronic_permittivity": 15.6, "refractive_index_at_589_nm": 4.48, "abbe_number": null, "onset_of_direct_absorption_at_1_per_μm_eV": 1.42, "onset_above_band_gap_eV": 0.95, "onset_of_direct_absorption_at_10_per_μm_eV": 1.48, "direct_absorption_at_589_nm_per_μm": 32, "efficiency_of_an_ideal_solar_cell_0.5_μm_thick_by_direct_absorption_percent": 5.8}, "structure": {"cell": {"a": 6.342}, "sites": [["Sc", "4a", 0, 0, 0], ["Pd", "4c", 0.25, 0.25, 0.25], ["Sb", "4b", 0.5, 0.5, 0.5]], "relaxed_in": "r²SCAN", "starting_structure": "a calculated one from the Materials Project"}, "ground_state": {"method": "r²SCAN", "program": "dft", "energy_above_hull_meV_per_atom": 0, "magnetic_order": "none"}, "notes_on_the_results": {"notes": ["Every transition is moved up by 0.19 eV, which makes the least direct gap 1.42 eV, as in HSE06. The band gap in HSE06 is 0.47 eV, and without phonons nothing is absorbed between the two.", "The transition across r²SCAN's least direct gap, at a point near k = (0.17, 0.06, 0), is allowed: its Kane energy 2|p|²/m is 1.7 eV, as a mean over polarisations.", "Up to 8 eV, the mean ε₂, smoothed, has 5 peaks, of which the lowest in energy and the most prominent are 20 at 2.9 eV, 15 at 4.4 eV, 12 at 5.7 eV and 9.6 at 6.7 eV.", "Light of 589 nm lies above the direct gap, so the index there is the real part of a complex one, which we haven't tested and which can change fast with the wavelength. The index doesn't rise from 656 nm to 486, where it is 4.60 and 4.31, so it has no Abbe number.", "Sunlight (AM1.5G) offers 66.8 mA/cm² above the band gap of 0.47 eV, of which a film 500 nm thick on a mirror, with no reflection at its front, absorbs 32.0. With only the radiative loss of a perfect absorber with that gap, a film's efficiency would be 5.8%. That counts only direct absorption. With so indirect a gap a real film also absorbs with a phonon's help, as silicon does, and could be far more efficient.", "Spin–orbit coupling, which is left out, narrows the band gap by 0.08 eV, but hardly changes the least direct one.", "The remaining notes are on the crystal's structure and ground state.", "Without spin–orbit coupling, a narrow gap in r²SCAN of a compound of Sb, Te, Hg or Tl can be too wide as well as too narrow."]}, "run_times": {"this_property": ["HSE06 single point with band energies (3 atoms, 6×6×6 k-mesh, bands at 1 k-point): 9 s on 16 vCPUs (AMD EPYC).", "r²SCAN single point with independent-particle optics, 2 runs (3 atoms, 8×8×8 k-mesh): 7 s (1 k-point for the optics, 16 empty bands) and 8 s (23 empty bands) on 4 vCPUs.", "Together these used 3.4 vCPU-minutes."]}}